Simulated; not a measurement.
{"material": "amorphous Si₀.₆Al₀.₄O₁.₅₄N₀.₁₇ on GaN", "family": "amorphous insulators on GaN and silicon carbide", "design": {"channel": "GaN", "host": "Si", "guest": "Al", "share": 0.4, "nitrogen": 0.1}, "what": "one periodic stack of amorphous Si₀.₆Al₀.₄O₁.₅₄N₀.₁₇ and GaN(0001), with two interfaces", "formula": "Al19Ga120H18N129O80Si28", "method": "Quenched from the melt with the learned potential PET-MAD, and partly relaxed in r²SCAN with the channel's inner planes held. The barriers use this stack's line-up, HSE06 edges for the channel, and dielectric-dependent PBE0 edges for the vibrating glass. The channel is two mirrored halves, whose backs are capped with hydrogen and face each other across a gap.", "check_against_measurements": {"summary": "Barriers for holes were compared with 18 photoemission values from three groups, mostly of simple oxides on GaN. A change of insulator within one group's values was 0.63 eV off, against 1.03 eV for predicting no change, but among the metal oxides alone it was hardly better than predicting no change. Barriers for electrons failed the same check (1.6 eV off, no better than no change), and oxynitrides, the interface's own dipole and the other properties are unchecked.", "properties": {"barrier for holes": {"bar": "missed, with an error in a change of 0.63 eV, where 0.5 was allowed and predicting no change gives 1.03", "least_change_taken_as_resolved": "0.65 eV"}}, "failed": {"barrier for electrons": "an error in a change of 1.63 eV, against a bar of 0.50 and 1.60 for predicting no change"}}, "known_limit": "Against 12 measured cases on GaN and SiC, ten of this method's conduction edges were within about 0.8 eV, as often high as low. MgO's was about 3 eV too low, and that of an oxide of Al and Ti 1.5 eV too high. So a change in the barrier for electrons between insulators was no better than predicting none.", "caveats": ["By our own rule, a cell is partly crystallised if its cations' strongest Bragg peak is over half a perfect crystal's. Glassy ones have 0.15 to 0.4 of it, and some lie between.", "The hybrid's gaps of these glasses can miss those of real films by about 2 eV either way. Silica's is 9.9 eV against a measured 8.9 (Afanas'ev and Stesmans, 2000), and MgO's barriers on GaN are 2.3 eV for holes and 0.1 for electrons, against a measured 1.2 and 2.8 (Supardan and colleagues, 2019)."], "against_photoemission": "This very pair wasn't compared. In the check's SiO₂ on GaN, the barrier for holes is within 0.1 eV of the median of 2 series of measurements (whose values span 1.2 eV). Nitrogen moves the valence edge, and this design may miss by another amount.", "quench_ps": 13.8, "partly_crystallised": false, "strongest_bragg_peak_of_the_cations": 0.164, "barriers_ev": {"electrons": 4.262, "holes": 0.441}, "r2scan_gap_at_one_k_point_ev": 0.463, "largest_force_left_ev_angstrom": 0.09, "structure_from_learned_potential": {"lattice_angstrom": [[9.567, 5.524, 0.0], [-9.567, 5.524, 0.0], [0.0, 0.0, 47.489]], "sites_fractional": [["Ga", 0.9989, 0.4897, 0.5893], ["Ga", 0.1882, 0.8335, 0.5904], ["Ga", 0.0113, 0.0009, 0.5903], ["Ga", 0.166, 0.3261, 0.5956], ["Ga", 0.345, 0.6886, 0.5962], ["Ga", 0.3345, 0.1782, 0.5891], ["Ga", 0.5067, 0.5057, 0.5942], ["Ga", 0.6558, 0.825, 0.5904], ["Ga", 0.4806, 0.9858, 0.5911], ["Ga", 0.6658, 0.3294, 0.5897], ["Ga", 0.8447, 0.6706, 0.5898], ["Ga", 0.8248, 0.159, 0.5902], ["N", 0.163, 0.6549, 0.5771], ["N", 0.3327, 0.0122, 0.5755], ["N", 0.1629, 0.1686, 0.5757], ["N", 0.335, 0.5046, 0.583], ["N", 0.5033, 0.8374, 0.5749], ["N", 0.5067, 0.3426, 0.5784], ["N", 0.6739, 0.6665, 0.5782], ["N", 0.8335, 0.992, 0.5805], ["N", 0.6544, 0.1591, 0.5771], ["N", 0.8338, 0.4976, 0.5779], ["N", 0.0119, 0.8331, 0.578], ["N", 0.9962, 0.3232, 0.5771], ["Ga", 0.1668, 0.6649, 0.5364], ["Ga", 0.3337, 0.0018, 0.5354], ["Ga", 0.1659, 0.1676, 0.5356], ["Ga", 0.3326, 0.5011, 0.5387], ["Ga", 0.4995, 0.8335, 0.5353], ["Ga", 0.5009, 0.335, 0.5363], ["Ga", 0.6669, 0.6661, 0.5365], ["Ga", 0.8332, 0.9987, 0.5369], ["Ga", 0.6641, 0.1648, 0.5361], ["Ga", 0.834, 0.4997, 0.536], ["Ga", 0.0025, 0.8336, 0.5363], ["Ga", 0.0005, 0.3318, 0.5364], ["N", 0.0, 0.5, 0.5227], ["N", 0.1667, 0.8333, 0.5227], ["N", 0.0, 0.0, 0.5227], ["N", 0.1667, 0.3333, 0.5227], ["N", 0.3333, 0.6667, 0.5227], ["N", 0.3333, 0.1667, 0.5227], ["N", 0.5, 0.5, 0.5227], ["N", 0.6667, 0.8333, 0.5227], ["N", 0.5, 0.0, 0.5227], ["N", 0.6667, 0.3333, 0.5227], ["N", 0.8333, 0.6667, 0.5227], ["N", 0.8333, 0.1667, 0.5227], ["Ga", 0.0, 0.5, 0.4814], ["Ga", 0.1667, 0.8333, 0.4814], ["Ga", 0.0, 0.0, 0.4814], ["Ga", 0.1667, 0.3333, 0.4814], ["Ga", 0.3333, 0.6667, 0.4814], ["Ga", 0.3333, 0.1667, 0.4814], ["Ga", 0.5, 0.5, 0.4814], ["Ga", 0.6667, 0.8333, 0.4814], ["Ga", 0.5, 0.0, 0.4814], ["Ga", 0.6667, 0.3333, 0.4814], ["Ga", 0.8333, 0.6667, 0.4814], ["Ga", 0.8333, 0.1667, 0.4814], ["N", 0.1667, 0.6667, 0.468], ["N", 0.3333, 1.0, 0.468], ["N", 0.1667, 0.1667, 0.468], ["N", 0.3333, 0.5, 0.468], ["N", 0.5, 0.8333, 0.468], ["N", 0.5, 0.3333, 0.468], ["N", 0.6667, 0.6667, 0.468], ["N", 0.8333, 1.0, 0.468], ["N", 0.6667, 0.1667, 0.468], ["N", 0.8333, 0.5, 0.468], ["N", 0.0, 0.8333, 0.468], ["N", 1.0, 0.3333, 0.468], ["Ga", 0.1667, 0.6667, 0.4268], ["Ga", 0.3333, 1.0, 0.4268], ["Ga", 0.1667, 0.1667, 0.4268], ["Ga", 0.3333, 0.5, 0.4268], ["Ga", 0.5, 0.8333, 0.4268], ["Ga", 0.5, 0.3333, 0.4268], ["Ga", 0.6667, 0.6667, 0.4268], ["Ga", 0.8333, 1.0, 0.4268], ["Ga", 0.6667, 0.1667, 0.4268], ["Ga", 0.8333, 0.5, 0.4268], ["Ga", 0.0, 0.8333, 0.4268], ["Ga", 1.0, 0.3333, 0.4268], ["N", 0.0, 0.5, 0.4133], ["N", 0.1667, 0.8333, 0.4133], ["N", 0.0, 0.0, 0.4133], ["N", 0.1667, 0.3333, 0.4133], ["N", 0.3333, 0.6667, 0.4133], ["N", 0.3333, 0.1667, 0.4133], ["N", 0.5, 0.5, 0.4133], ["N", 0.6667, 0.8333, 0.4133], ["N", 0.5, 0.0, 0.4133], ["N", 0.6667, 0.3333, 0.4133], ["N", 0.8333, 0.6667, 0.4133], ["N", 0.8333, 0.1667, 0.4133], ["Ga", 0.0, 0.5, 0.3721], ["Ga", 0.1667, 0.8333, 0.3721], ["Ga", 0.0, 0.0, 0.3721], ["Ga", 0.1667, 0.3333, 0.3721], ["Ga", 0.3333, 0.6667, 0.3721], ["Ga", 0.3333, 0.1667, 0.3721], ["Ga", 0.5, 0.5, 0.3721], ["Ga", 0.6667, 0.8333, 0.3721], ["Ga", 0.5, 0.0, 0.3721], ["Ga", 0.6667, 0.3333, 0.3721], ["Ga", 0.8333, 0.6667, 0.3721], ["Ga", 0.8333, 0.1667, 0.3721], ["N", 0.1667, 0.6667, 0.3586], ["N", 0.3333, 1.0, 0.3586], ["N", 0.1667, 0.1667, 0.3586], ["N", 0.3333, 0.5, 0.3586], ["N", 0.5, 0.8333, 0.3586], ["N", 0.5, 0.3333, 0.3586], ["N", 0.6667, 0.6667, 0.3586], ["N", 0.8333, 1.0, 0.3586], ["N", 0.6667, 0.1667, 0.3586], ["N", 0.8333, 0.5, 0.3586], ["N", 0.0, 0.8333, 0.3586], ["N", 1.0, 0.3333, 0.3586], ["H", 0.3333, 1.0, 0.3371], ["H", 0.1667, 0.1667, 0.3371], ["H", 0.3333, 0.5, 0.3371], ["H", 0.5, 0.8333, 0.3371], ["H", 0.6667, 0.6667, 0.3371], ["H", 0.6667, 0.1667, 0.3371], ["H", 0.8333, 0.5, 0.3371], ["H", 0.0, 0.8333, 0.3371], ["H", 1.0, 0.3333, 0.3371], ["Ga", 0.0062, 0.5119, 0.0015], ["Ga", 0.1731, 0.8422, 0.0027], ["Ga", 0.0019, 0.0022, 0.9992], ["Ga", 0.1622, 0.3325, 0.9989], ["Ga", 0.3306, 0.6632, 0.0022], ["Ga", 0.3384, 0.1695, 0.0014], ["Ga", 0.4963, 0.5001, 0.9983], ["Ga", 0.6734, 0.8366, 0.0037], ["Ga", 0.5023, 0.9947, 0.0018], ["Ga", 0.6691, 0.3353, 0.0068], ["Ga", 0.8383, 0.6733, 0.9975], ["Ga", 0.8382, 0.1688, 0.9984], ["N", 0.174, 0.676, 0.0158], ["N", 0.3423, 0.0065, 0.0147], ["N", 0.1703, 0.1685, 0.0124], ["N", 0.3301, 0.4959, 0.014], ["N", 0.5013, 0.829, 0.0144], ["N", 0.5033, 0.3384, 0.0138], ["N", 0.6665, 0.6633, 0.0127], ["N", 0.8384, 0.0067, 0.0148], ["N", 0.6689, 0.1665, 0.0126], ["N", 0.8342, 0.5049, 0.0131], ["N", 0.0032, 0.8372, 0.0143], ["N", 0.9987, 0.3395, 0.0133], ["Ga", 0.1681, 0.6681, 0.056], ["Ga", 0.3342, 0.0006, 0.0555], ["Ga", 0.1662, 0.1666, 0.0542], ["Ga", 0.3327, 0.4988, 0.0548], ["Ga", 0.4998, 0.8321, 0.0556], ["Ga", 0.4989, 0.3344, 0.0555], ["Ga", 0.6667, 0.665, 0.0542], ["Ga", 0.835, 0.0016, 0.0552], ["Ga", 0.6678, 0.1653, 0.0552], ["Ga", 0.8354, 0.5031, 0.0553], ["Ga", 0.9999, 0.834, 0.0548], ["Ga", 0.0001, 0.334, 0.0544], ["N", 0.0, 0.5, 0.0682], ["N", 0.1667, 0.8333, 0.0682], ["N", 0.0, 0.0, 0.0682], ["N", 0.1667, 0.3333, 0.0682], ["N", 0.3333, 0.6667, 0.0682], ["N", 0.3333, 0.1667, 0.0682], ["N", 0.5, 0.5, 0.0682], ["N", 0.6667, 0.8333, 0.0682], ["N", 0.5, 0.0, 0.0682], ["N", 0.6667, 0.3333, 0.0682], ["N", 0.8333, 0.6667, 0.0682], ["N", 0.8333, 0.1667, 0.0682], ["Ga", 0.0, 0.5, 0.1094], ["Ga", 0.1667, 0.8333, 0.1094], ["Ga", 0.0, 0.0, 0.1094], ["Ga", 0.1667, 0.3333, 0.1094], ["Ga", 0.3333, 0.6667, 0.1094], ["Ga", 0.3333, 0.1667, 0.1094], ["Ga", 0.5, 0.5, 0.1094], ["Ga", 0.6667, 0.8333, 0.1094], ["Ga", 0.5, 0.0, 0.1094], ["Ga", 0.6667, 0.3333, 0.1094], ["Ga", 0.8333, 0.6667, 0.1094], ["Ga", 0.8333, 0.1667, 0.1094], ["N", 0.1667, 0.6667, 0.1229], ["N", 0.3333, 1.0, 0.1229], ["N", 0.1667, 0.1667, 0.1229], ["N", 0.3333, 0.5, 0.1229], ["N", 0.5, 0.8333, 0.1229], ["N", 0.5, 0.3333, 0.1229], ["N", 0.6667, 0.6667, 0.1229], ["N", 0.8333, 1.0, 0.1229], ["N", 0.6667, 0.1667, 0.1229], ["N", 0.8333, 0.5, 0.1229], ["N", 0.0, 0.8333, 0.1229], ["N", 1.0, 0.3333, 0.1229], ["Ga", 0.1667, 0.6667, 0.1641], ["Ga", 0.3333, 1.0, 0.1641], ["Ga", 0.1667, 0.1667, 0.1641], ["Ga", 0.3333, 0.5, 0.1641], ["Ga", 0.5, 0.8333, 0.1641], ["Ga", 0.5, 0.3333, 0.1641], ["Ga", 0.6667, 0.6667, 0.1641], ["Ga", 0.8333, 1.0, 0.1641], ["Ga", 0.6667, 0.1667, 0.1641], ["Ga", 0.8333, 0.5, 0.1641], ["Ga", 0.0, 0.8333, 0.1641], ["Ga", 1.0, 0.3333, 0.1641], ["N", 0.0, 0.5, 0.1775], ["N", 0.1667, 0.8333, 0.1775], ["N", 0.0, 0.0, 0.1775], ["N", 0.1667, 0.3333, 0.1775], ["N", 0.3333, 0.6667, 0.1775], ["N", 0.3333, 0.1667, 0.1775], ["N", 0.5, 0.5, 0.1775], ["N", 0.6667, 0.8333, 0.1775], ["N", 0.5, 0.0, 0.1775], ["N", 0.6667, 0.3333, 0.1775], ["N", 0.8333, 0.6667, 0.1775], ["N", 0.8333, 0.1667, 0.1775], ["Ga", 0.0, 0.5, 0.2188], ["Ga", 0.1667, 0.8333, 0.2188], ["Ga", 0.0, 0.0, 0.2188], ["Ga", 0.1667, 0.3333, 0.2188], ["Ga", 0.3333, 0.6667, 0.2188], ["Ga", 0.3333, 0.1667, 0.2188], ["Ga", 0.5, 0.5, 0.2188], ["Ga", 0.6667, 0.8333, 0.2188], ["Ga", 0.5, 0.0, 0.2188], ["Ga", 0.6667, 0.3333, 0.2188], ["Ga", 0.8333, 0.6667, 0.2188], ["Ga", 0.8333, 0.1667, 0.2188], ["N", 0.1667, 0.6667, 0.2322], ["N", 0.3333, 1.0, 0.2322], ["N", 0.1667, 0.1667, 0.2322], ["N", 0.3333, 0.5, 0.2322], ["N", 0.5, 0.8333, 0.2322], ["N", 0.5, 0.3333, 0.2322], ["N", 0.6667, 0.6667, 0.2322], ["N", 0.8333, 1.0, 0.2322], ["N", 0.6667, 0.1667, 0.2322], ["N", 0.8333, 0.5, 0.2322], ["N", 0.0, 0.8333, 0.2322], ["N", 1.0, 0.3333, 0.2322], ["H", 0.3333, 1.0, 0.2537], ["H", 0.1667, 0.1667, 0.2537], ["H", 0.3333, 0.5, 0.2537], ["H", 0.5, 0.8333, 0.2537], ["H", 0.6667, 0.6667, 0.2537], ["H", 0.6667, 0.1667, 0.2537], ["H", 0.8333, 0.5, 0.2537], ["H", 0.0, 0.8333, 0.2537], ["H", 1.0, 0.3333, 0.2537], ["O", 0.38, 0.1576, 0.8273], ["O", 0.8919, 0.3115, 0.8701], ["O", 0.9168, 0.7032, 0.7226], ["Si", 0.6924, 0.1888, 0.7525], ["Si", 0.549, 0.3719, 0.7441], ["O", 0.3058, 0.6216, 0.9631], ["O", 0.1054, 0.8414, 0.8831], ["O", 0.1329, 0.9748, 0.7291], ["O", 0.2752, 0.0675, 0.7732], ["N", 0.7155, 0.277, 0.8288], ["Si", 0.8398, 0.8505, 0.9489], ["Al", 0.3238, 0.9159, 0.6514], ["O", 0.7095, 0.7863, 0.6633], ["O", 0.3043, 0.2638, 0.6221], ["Si", 0.858, 0.192, 0.7013], ["Si", 0.544, 0.8842, 0.7578], ["Si", 0.7916, 0.9105, 0.8499], ["O", 0.5599, 0.6282, 0.7991], ["Si", 0.8219, 0.5365, 0.7133], ["O", 0.6454, 0.4586, 0.8139], ["O", 0.0905, 0.5938, 0.8766], ["O", 0.5387, 0.8731, 0.7238], ["O", 0.8311, 0.1627, 0.9596], ["O", 0.7008, 0.3582, 0.6327], ["Si", 0.2834, 0.7744, 0.7893], ["Si", 0.7485, 0.1767, 0.8524], ["Al", 0.6382, 0.728, 0.8982], ["N", 0.0971, 0.8645, 0.825], ["O", 0.8955, 0.5241, 0.7893], ["O", 0.1762, 0.8032, 0.7677], ["Si", 0.2326, 0.9425, 0.7483], ["Si", 0.701, 0.7709, 0.7906], ["Si", 0.7831, 0.7021, 0.7378], ["O", 0.5887, 0.5418, 0.6357], ["Si", 0.8008, 0.8842, 0.6893], ["Si", 0.5057, 0.4649, 0.8044], ["O", 0.0462, 0.5956, 0.9669], ["Si", 0.4266, 0.3149, 0.941], ["O", 0.4501, 0.6081, 0.6744], ["O", 0.4032, 0.0351, 0.9132], ["O", 0.2864, 0.7054, 0.706], ["Al", 0.9424, 0.438, 0.7616], ["O", 0.2062, 0.1359, 0.6755], ["O", 0.3504, 0.0772, 0.638], ["Si", 0.9728, 0.2592, 0.9416], ["O", 0.1607, 0.2562, 0.7603], ["O", 0.8882, 0.4552, 0.7277], ["Si", 0.2397, 0.1308, 0.6431], ["O", 0.0794, 0.9962, 0.6283], ["O", 0.398, 0.7604, 0.7709], ["O", 0.6505, 0.8065, 0.8666], ["O", 0.9596, 0.4339, 0.629], ["O", 0.8312, 0.2642, 0.7709], ["O", 0.2643, 0.4428, 0.7188], ["O", 0.3481, 0.83, 0.8817], ["Al", 0.537, 0.2085, 0.8447], ["O", 0.5683, 0.348, 0.9253], ["O", 0.3914, 0.1768, 0.9628], ["O", 0.3791, 0.3949, 0.8259], ["Al", 0.2965, 0.5641, 0.693], ["Al", 0.2937, 0.2253, 0.7567], ["O", 0.4962, 0.3134, 0.8694], ["Si", 0.6076, 0.4232, 0.8935], ["O", 0.5097, 0.7097, 0.9279], ["Al", 0.1284, 0.9769, 0.6932], ["O", 0.7239, 0.1706, 0.7194], ["O", 0.9963, 0.2535, 0.7201], ["N", 0.8719, 0.7189, 0.959], ["Al", 0.1393, 0.555, 0.9388], ["O", 0.1753, 0.3088, 0.8691], ["Al", 0.9126, 0.4828, 0.8713], ["N", 0.8351, 0.0831, 0.8522], ["O", 0.2583, 0.4924, 0.92], ["O", 0.4604, 0.3812, 0.7735], ["O", 0.1801, 0.0884, 0.8608], ["O", 0.3664, 0.9159, 0.8073], ["O", 0.5814, 0.0403, 0.7663], ["O", 0.8766, 0.6821, 0.6309], ["Al", 0.1983, 0.3208, 0.9054], ["O", 0.5782, 0.5511, 0.8964], ["O", 0.9837, 0.4029, 0.9314], ["O", 0.1538, 0.7132, 0.923], ["Al", 0.7349, 0.5251, 0.647], ["Si", 0.4041, 0.8648, 0.7076], ["Al", 0.3616, 0.0068, 0.9477], ["Si", 0.7811, 0.4385, 0.8151], ["N", 0.892, 0.2961, 0.6717], ["O", 0.8018, 0.7366, 0.7711], ["O", 0.442, 0.9378, 0.6772], ["O", 0.9505, 0.8944, 0.6801], ["O", 0.5341, 0.7342, 0.6223], ["N", 0.4407, 0.4594, 0.9596], ["Si", 0.1813, 0.7505, 0.8878], ["Si", 0.805, 0.2951, 0.6419], ["O", 0.0109, 0.2053, 0.9115], ["O", 0.7663, 0.4646, 0.8884], ["N", 0.582, 0.0978, 0.8664], ["O", 0.1102, 0.3043, 0.962], ["O", 0.9699, 0.9941, 0.9613], ["Si", 0.0755, 0.9234, 0.8565], ["Si", 0.1343, 0.3583, 0.7396], ["O", 0.3544, 0.9537, 0.7281], ["O", 0.1751, 0.5061, 0.6657], ["O", 0.6665, 0.8651, 0.7707], ["O", 0.407, 0.2688, 0.728], ["Al", 0.3122, 0.2543, 0.8498], ["Al", 0.9872, 0.2155, 0.872], ["Si", 0.0486, 0.3797, 0.6516], ["O", 0.2992, 0.2614, 0.9199], ["O", 0.7572, 0.1505, 0.6263], ["Al", 0.2702, 0.9991, 0.8097], ["O", 0.7825, 0.8571, 0.8178], ["O", 0.8195, 0.0359, 0.6903], ["O", 0.4829, 0.9547, 0.9631], ["Al", 0.0314, 0.6791, 0.8141], ["O", 0.7901, 0.8383, 0.9174], ["O", 0.1936, 0.8893, 0.9637], ["Al", 0.5813, 0.8884, 0.9424], ["Si", 0.4853, 0.9831, 0.8917], ["Si", 0.5608, 0.6671, 0.6504], ["O", 0.9205, 0.8988, 0.8637], ["O", 0.5963, 0.9622, 0.9106], ["Al", 0.9992, 0.8362, 0.6489], ["O", 0.7891, 0.5182, 0.6801], ["O", 0.0812, 0.2837, 0.6312], ["O", 0.1694, 0.6491, 0.8081], ["O", 0.6201, 0.2853, 0.7554], ["O", 0.1505, 0.8607, 0.6677], ["Al", 0.0423, 0.7352, 0.9488], ["O", 0.1069, 0.4634, 0.7584], ["N", 0.6749, 0.5257, 0.7314], ["Si", 0.3904, 0.5641, 0.9422], ["N", 0.3283, 0.8363, 0.6177], ["O", 0.7538, 0.8087, 0.7196], ["O", 0.8972, 0.5537, 0.8383], ["O", 0.6953, 0.8545, 0.9648]]}, "structure_after_r2scan": {"lattice_angstrom": [[9.567, 5.524, 0.0], [-9.567, 5.524, 0.0], [0.0, 0.0, 47.489]], "sites_fractional": [["Ga", 0.9963, 0.4878, 0.5888], ["Ga", 0.1866, 0.8327, 0.5898], ["Ga", 0.0064, 0.9998, 0.5896], ["Ga", 0.1654, 0.3227, 0.5959], ["Ga", 0.343, 0.6884, 0.596], ["Ga", 0.3324, 0.1718, 0.5906], ["Ga", 0.5024, 0.5029, 0.5941], ["Ga", 0.6528, 0.823, 0.5897], ["Ga", 0.4807, 0.9861, 0.5904], ["Ga", 0.6635, 0.3287, 0.5894], ["Ga", 0.8419, 0.6694, 0.5894], ["Ga", 0.8235, 0.1593, 0.5904], ["N", 0.1607, 0.6537, 0.5769], ["N", 0.3319, 0.01, 0.5746], ["N", 0.1625, 0.1652, 0.5756], ["N", 0.3324, 0.5036, 0.5826], ["N", 0.5009, 0.8361, 0.5745], ["N", 0.5021, 0.3385, 0.5787], ["N", 0.6709, 0.6644, 0.5779], ["N", 0.8297, 0.9911, 0.5801], ["N", 0.6538, 0.1597, 0.5765], ["N", 0.8315, 0.4969, 0.5775], ["N", 0.0098, 0.8324, 0.5779], ["N", 0.9944, 0.3219, 0.5768], ["Ga", 0.1666, 0.6646, 0.5364], ["Ga", 0.3338, 0.0019, 0.5351], ["Ga", 0.1664, 0.1677, 0.5359], ["Ga", 0.3319, 0.5008, 0.5391], ["Ga", 0.4991, 0.8335, 0.5351], ["Ga", 0.4998, 0.3341, 0.5367], ["Ga", 0.6664, 0.6657, 0.5365], ["Ga", 0.8327, 0.999, 0.537], ["Ga", 0.664, 0.165, 0.536], ["Ga", 0.8336, 0.4996, 0.536], ["Ga", 0.0026, 0.8337, 0.5364], ["Ga", 0.0004, 0.3315, 0.5365], ["N", 0.0, 0.5, 0.5227], ["N", 0.1667, 0.8333, 0.5227], ["N", 0.0, 0.0, 0.5227], ["N", 0.1667, 0.3333, 0.5227], ["N", 0.3333, 0.6667, 0.5227], ["N", 0.3333, 0.1667, 0.5227], ["N", 0.5, 0.5, 0.5227], ["N", 0.6667, 0.8333, 0.5227], ["N", 0.5, 0.0, 0.5227], ["N", 0.6667, 0.3333, 0.5227], ["N", 0.8333, 0.6667, 0.5227], ["N", 0.8333, 0.1667, 0.5227], ["Ga", 0.0, 0.5, 0.4814], ["Ga", 0.1667, 0.8333, 0.4814], ["Ga", 0.0, 0.0, 0.4814], ["Ga", 0.1667, 0.3333, 0.4814], ["Ga", 0.3333, 0.6667, 0.4814], ["Ga", 0.3333, 0.1667, 0.4814], ["Ga", 0.5, 0.5, 0.4814], ["Ga", 0.6667, 0.8333, 0.4814], ["Ga", 0.5, 0.0, 0.4814], ["Ga", 0.6667, 0.3333, 0.4814], ["Ga", 0.8333, 0.6667, 0.4814], ["Ga", 0.8333, 0.1667, 0.4814], ["N", 0.1667, 0.6667, 0.468], ["N", 0.3333, 1.0, 0.468], ["N", 0.1667, 0.1667, 0.468], ["N", 0.3333, 0.5, 0.468], ["N", 0.5, 0.8333, 0.468], ["N", 0.5, 0.3333, 0.468], ["N", 0.6667, 0.6667, 0.468], ["N", 0.8333, 1.0, 0.468], ["N", 0.6667, 0.1667, 0.468], ["N", 0.8333, 0.5, 0.468], ["N", 0.0, 0.8333, 0.468], ["N", 1.0, 0.3333, 0.468], ["Ga", 0.1667, 0.6667, 0.4268], ["Ga", 0.3333, 1.0, 0.4268], ["Ga", 0.1667, 0.1667, 0.4268], ["Ga", 0.3333, 0.5, 0.4268], ["Ga", 0.5, 0.8333, 0.4268], ["Ga", 0.5, 0.3333, 0.4268], ["Ga", 0.6667, 0.6667, 0.4268], ["Ga", 0.8333, 1.0, 0.4268], ["Ga", 0.6667, 0.1667, 0.4268], ["Ga", 0.8333, 0.5, 0.4268], ["Ga", 0.0, 0.8333, 0.4268], ["Ga", 1.0, 0.3333, 0.4268], ["N", 0.0, 0.5, 0.4133], ["N", 0.1667, 0.8333, 0.4133], ["N", 0.0, 0.0, 0.4133], ["N", 0.1667, 0.3333, 0.4133], ["N", 0.3333, 0.6667, 0.4133], ["N", 0.3333, 0.1667, 0.4133], ["N", 0.5, 0.5, 0.4133], ["N", 0.6667, 0.8333, 0.4133], ["N", 0.5, 0.0, 0.4133], ["N", 0.6667, 0.3333, 0.4133], ["N", 0.8333, 0.6667, 0.4133], ["N", 0.8333, 0.1667, 0.4133], ["Ga", 0.0, 0.5, 0.3721], ["Ga", 0.1667, 0.8333, 0.3721], ["Ga", 0.0, 0.0, 0.3721], ["Ga", 0.1667, 0.3333, 0.3721], ["Ga", 0.3333, 0.6667, 0.3721], ["Ga", 0.3333, 0.1667, 0.3721], ["Ga", 0.5, 0.5, 0.3721], ["Ga", 0.6667, 0.8333, 0.3721], ["Ga", 0.5, 0.0, 0.3721], ["Ga", 0.6667, 0.3333, 0.3721], ["Ga", 0.8333, 0.6667, 0.3721], ["Ga", 0.8333, 0.1667, 0.3721], ["N", 0.1667, 0.6667, 0.3586], ["N", 0.3333, 1.0, 0.3586], ["N", 0.1667, 0.1667, 0.3586], ["N", 0.3333, 0.5, 0.3586], ["N", 0.5, 0.8333, 0.3586], ["N", 0.5, 0.3333, 0.3586], ["N", 0.6667, 0.6667, 0.3586], ["N", 0.8333, 1.0, 0.3586], ["N", 0.6667, 0.1667, 0.3586], ["N", 0.8333, 0.5, 0.3586], ["N", 0.0, 0.8333, 0.3586], ["N", 1.0, 0.3333, 0.3586], ["H", 0.3333, 1.0, 0.3371], ["H", 0.1667, 0.1667, 0.3371], ["H", 0.3333, 0.5, 0.3371], ["H", 0.5, 0.8333, 0.3371], ["H", 0.6667, 0.6667, 0.3371], ["H", 0.6667, 0.1667, 0.3371], ["H", 0.8333, 0.5, 0.3371], ["H", 0.0, 0.8333, 0.3371], ["H", 1.0, 0.3333, 0.3371], ["Ga", 0.0062, 0.5114, 0.001], ["Ga", 0.1726, 0.8417, 0.002], ["Ga", 0.001, 0.001, 0.9983], ["Ga", 0.1617, 0.332, 0.9982], ["Ga", 0.3302, 0.6626, 0.0014], ["Ga", 0.338, 0.1689, 0.0008], ["Ga", 0.4951, 0.4988, 0.9976], ["Ga", 0.6733, 0.8365, 0.003], ["Ga", 0.5016, 0.9939, 0.0011], ["Ga", 0.6689, 0.3346, 0.0061], ["Ga", 0.8376, 0.673, 0.9968], ["Ga", 0.8382, 0.1686, 0.9979], ["N", 0.1742, 0.6758, 0.0154], ["N", 0.3419, 0.006, 0.0144], ["N", 0.1696, 0.1678, 0.012], ["N", 0.3296, 0.4956, 0.0137], ["N", 0.5011, 0.8285, 0.0141], ["N", 0.5028, 0.3377, 0.0135], ["N", 0.6661, 0.6631, 0.0124], ["N", 0.8384, 0.0064, 0.0144], ["N", 0.6684, 0.1656, 0.0125], ["N", 0.8342, 0.5047, 0.0128], ["N", 0.0032, 0.837, 0.0141], ["N", 0.9984, 0.3392, 0.0132], ["Ga", 0.1682, 0.6682, 0.0556], ["Ga", 0.334, 0.0005, 0.0552], ["Ga", 0.1659, 0.1664, 0.0538], ["Ga", 0.3324, 0.4987, 0.0544], ["Ga", 0.4996, 0.8318, 0.0552], ["Ga", 0.4989, 0.3345, 0.0552], ["Ga", 0.6666, 0.6651, 0.0539], ["Ga", 0.8351, 0.0016, 0.0548], ["Ga", 0.6676, 0.165, 0.0549], ["Ga", 0.8354, 0.5031, 0.0549], ["Ga", 0.9999, 0.8342, 0.0545], ["Ga", 1.0, 0.3339, 0.0541], ["N", 0.0, 0.5, 0.0682], ["N", 0.1667, 0.8333, 0.0682], ["N", 0.0, 0.0, 0.0682], ["N", 0.1667, 0.3333, 0.0682], ["N", 0.3333, 0.6667, 0.0682], ["N", 0.3333, 0.1667, 0.0682], ["N", 0.5, 0.5, 0.0682], ["N", 0.6667, 0.8333, 0.0682], ["N", 0.5, 0.0, 0.0682], ["N", 0.6667, 0.3333, 0.0682], ["N", 0.8333, 0.6667, 0.0682], ["N", 0.8333, 0.1667, 0.0682], ["Ga", 0.0, 0.5, 0.1094], ["Ga", 0.1667, 0.8333, 0.1094], ["Ga", 0.0, 0.0, 0.1094], ["Ga", 0.1667, 0.3333, 0.1094], ["Ga", 0.3333, 0.6667, 0.1094], ["Ga", 0.3333, 0.1667, 0.1094], ["Ga", 0.5, 0.5, 0.1094], ["Ga", 0.6667, 0.8333, 0.1094], ["Ga", 0.5, 0.0, 0.1094], ["Ga", 0.6667, 0.3333, 0.1094], ["Ga", 0.8333, 0.6667, 0.1094], ["Ga", 0.8333, 0.1667, 0.1094], ["N", 0.1667, 0.6667, 0.1229], ["N", 0.3333, 1.0, 0.1229], ["N", 0.1667, 0.1667, 0.1229], ["N", 0.3333, 0.5, 0.1229], ["N", 0.5, 0.8333, 0.1229], ["N", 0.5, 0.3333, 0.1229], ["N", 0.6667, 0.6667, 0.1229], ["N", 0.8333, 1.0, 0.1229], ["N", 0.6667, 0.1667, 0.1229], ["N", 0.8333, 0.5, 0.1229], ["N", 0.0, 0.8333, 0.1229], ["N", 1.0, 0.3333, 0.1229], ["Ga", 0.1667, 0.6667, 0.1641], ["Ga", 0.3333, 1.0, 0.1641], ["Ga", 0.1667, 0.1667, 0.1641], ["Ga", 0.3333, 0.5, 0.1641], ["Ga", 0.5, 0.8333, 0.1641], ["Ga", 0.5, 0.3333, 0.1641], ["Ga", 0.6667, 0.6667, 0.1641], ["Ga", 0.8333, 1.0, 0.1641], ["Ga", 0.6667, 0.1667, 0.1641], ["Ga", 0.8333, 0.5, 0.1641], ["Ga", 0.0, 0.8333, 0.1641], ["Ga", 1.0, 0.3333, 0.1641], ["N", 0.0, 0.5, 0.1775], ["N", 0.1667, 0.8333, 0.1775], ["N", 0.0, 0.0, 0.1775], ["N", 0.1667, 0.3333, 0.1775], ["N", 0.3333, 0.6667, 0.1775], ["N", 0.3333, 0.1667, 0.1775], ["N", 0.5, 0.5, 0.1775], ["N", 0.6667, 0.8333, 0.1775], ["N", 0.5, 0.0, 0.1775], ["N", 0.6667, 0.3333, 0.1775], ["N", 0.8333, 0.6667, 0.1775], ["N", 0.8333, 0.1667, 0.1775], ["Ga", 0.0, 0.5, 0.2188], ["Ga", 0.1667, 0.8333, 0.2188], ["Ga", 0.0, 0.0, 0.2188], ["Ga", 0.1667, 0.3333, 0.2188], ["Ga", 0.3333, 0.6667, 0.2188], ["Ga", 0.3333, 0.1667, 0.2188], ["Ga", 0.5, 0.5, 0.2188], ["Ga", 0.6667, 0.8333, 0.2188], ["Ga", 0.5, 0.0, 0.2188], ["Ga", 0.6667, 0.3333, 0.2188], ["Ga", 0.8333, 0.6667, 0.2188], ["Ga", 0.8333, 0.1667, 0.2188], ["N", 0.1667, 0.6667, 0.2322], ["N", 0.3333, 1.0, 0.2322], ["N", 0.1667, 0.1667, 0.2322], ["N", 0.3333, 0.5, 0.2322], ["N", 0.5, 0.8333, 0.2322], ["N", 0.5, 0.3333, 0.2322], ["N", 0.6667, 0.6667, 0.2322], ["N", 0.8333, 1.0, 0.2322], ["N", 0.6667, 0.1667, 0.2322], ["N", 0.8333, 0.5, 0.2322], ["N", 0.0, 0.8333, 0.2322], ["N", 1.0, 0.3333, 0.2322], ["H", 0.3333, 1.0, 0.2537], ["H", 0.1667, 0.1667, 0.2537], ["H", 0.3333, 0.5, 0.2537], ["H", 0.5, 0.8333, 0.2537], ["H", 0.6667, 0.6667, 0.2537], ["H", 0.6667, 0.1667, 0.2537], ["H", 0.8333, 0.5, 0.2537], ["H", 0.0, 0.8333, 0.2537], ["H", 1.0, 0.3333, 0.2537], ["O", 0.3734, 0.1452, 0.8275], ["O", 0.8888, 0.3071, 0.8694], ["O", 0.9103, 0.7011, 0.7219], ["Si", 0.6858, 0.1824, 0.7513], ["Si", 0.5443, 0.3664, 0.7433], ["O", 0.305, 0.6208, 0.9624], ["O", 0.1028, 0.842, 0.8815], ["O", 0.1241, 0.9744, 0.7284], ["O", 0.2688, 0.0616, 0.7724], ["N", 0.7098, 0.27, 0.8281], ["Si", 0.837, 0.8479, 0.9481], ["Al", 0.317, 0.9236, 0.6494], ["O", 0.7084, 0.7861, 0.6616], ["O", 0.2926, 0.2731, 0.6219], ["Si", 0.8506, 0.1889, 0.7001], ["Si", 0.5308, 0.8747, 0.7542], ["Si", 0.7824, 0.9041, 0.8483], ["O", 0.5506, 0.6201, 0.7979], ["Si", 0.8176, 0.5345, 0.7128], ["O", 0.6397, 0.4522, 0.8125], ["O", 0.0855, 0.5925, 0.875], ["O", 0.5263, 0.869, 0.72], ["O", 0.8295, 0.1624, 0.9593], ["O", 0.6939, 0.3582, 0.6318], ["Si", 0.2727, 0.7646, 0.7861], ["Si", 0.7441, 0.1714, 0.8521], ["Al", 0.6365, 0.7247, 0.8972], ["N", 0.0926, 0.8547, 0.8232], ["O", 0.8875, 0.5152, 0.788], ["O", 0.1644, 0.7948, 0.7653], ["Si", 0.2221, 0.9376, 0.7472], ["Si", 0.688, 0.7649, 0.7889], ["Si", 0.7747, 0.6974, 0.7369], ["O", 0.5841, 0.5409, 0.635], ["Si", 0.7941, 0.8826, 0.6886], ["Si", 0.4999, 0.4579, 0.8034], ["O", 0.0444, 0.5922, 0.9661], ["Si", 0.4243, 0.3124, 0.9403], ["O", 0.4458, 0.6109, 0.6732], ["O", 0.3978, 0.0313, 0.9126], ["O", 0.276, 0.713, 0.6993], ["Al", 0.9357, 0.4304, 0.7604], ["O", 0.202, 0.1388, 0.6747], ["O", 0.3312, 0.0792, 0.6328], ["Si", 0.9706, 0.2582, 0.9409], ["O", 0.1588, 0.2537, 0.7566], ["O", 0.8835, 0.4516, 0.7266], ["Si", 0.2243, 0.1361, 0.6419], ["O", 0.0639, 0.0004, 0.628], ["O", 0.3823, 0.7504, 0.766], ["O", 0.6427, 0.8011, 0.8656], ["O", 0.9505, 0.4295, 0.6279], ["O", 0.8261, 0.2557, 0.7692], ["O", 0.2543, 0.4456, 0.7154], ["O", 0.3428, 0.8261, 0.8812], ["Al", 0.5327, 0.2028, 0.8445], ["O", 0.5648, 0.3432, 0.9244], ["O", 0.3895, 0.1747, 0.9623], ["O", 0.3719, 0.384, 0.8245], ["Al", 0.2887, 0.5681, 0.69], ["Al", 0.2901, 0.2199, 0.7557], ["O", 0.4903, 0.308, 0.8689], ["Si", 0.6029, 0.4181, 0.8926], ["O", 0.5079, 0.7065, 0.927], ["Al", 0.1242, 0.9801, 0.6926], ["O", 0.7166, 0.1681, 0.7179], ["O", 0.9914, 0.2486, 0.7178], ["N", 0.8702, 0.7169, 0.9582], ["Al", 0.1361, 0.5528, 0.9377], ["O", 0.1723, 0.3058, 0.8686], ["Al", 0.9077, 0.4774, 0.8701], ["N", 0.8316, 0.0778, 0.8518], ["O", 0.2558, 0.49, 0.9193], ["O", 0.4544, 0.3746, 0.7725], ["O", 0.1596, 0.0812, 0.8574], ["O", 0.3602, 0.9063, 0.8039], ["O", 0.5724, 0.0312, 0.7634], ["O", 0.8714, 0.6829, 0.6302], ["Al", 0.1957, 0.3177, 0.9046], ["O", 0.5751, 0.5472, 0.8959], ["O", 0.9808, 0.4009, 0.9302], ["O", 0.1464, 0.709, 0.9218], ["Al", 0.7303, 0.5256, 0.6468], ["Si", 0.3951, 0.8703, 0.7044], ["Al", 0.3597, 0.005, 0.947], ["Si", 0.7745, 0.4307, 0.8141], ["N", 0.8853, 0.2954, 0.6708], ["O", 0.793, 0.7324, 0.7702], ["O", 0.4374, 0.9585, 0.6755], ["O", 0.9456, 0.8965, 0.6799], ["O", 0.5299, 0.7326, 0.6212], ["N", 0.4383, 0.4568, 0.9589], ["Si", 0.1754, 0.7485, 0.8866], ["Si", 0.7965, 0.2935, 0.6415], ["O", 0.0087, 0.2027, 0.9112], ["O", 0.761, 0.4592, 0.887], ["N", 0.5767, 0.0916, 0.8658], ["O", 0.108, 0.3052, 0.9615], ["O", 0.9674, 0.9919, 0.9605], ["Si", 0.0651, 0.914, 0.854], ["Si", 0.1297, 0.3564, 0.7371], ["O", 0.3423, 0.9509, 0.7262], ["O", 0.1745, 0.5045, 0.6611], ["O", 0.649, 0.8487, 0.7669], ["O", 0.4029, 0.2626, 0.7269], ["Al", 0.3036, 0.245, 0.8486], ["Al", 0.9839, 0.2111, 0.871], ["Si", 0.0391, 0.3747, 0.6505], ["O", 0.2964, 0.2587, 0.9193], ["O", 0.745, 0.1486, 0.6256], ["Al", 0.2658, 0.9903, 0.8085], ["O", 0.7644, 0.86, 0.8154], ["O", 0.809, 0.0329, 0.6882], ["O", 0.48, 0.952, 0.9626], ["Al", 0.0258, 0.6698, 0.8128], ["O", 0.788, 0.836, 0.9165], ["O", 0.192, 0.8861, 0.9631], ["Al", 0.5773, 0.884, 0.9417], ["Si", 0.4804, 0.9787, 0.8912], ["Si", 0.5576, 0.6672, 0.6496], ["O", 0.9052, 0.8767, 0.8602], ["O", 0.5914, 0.959, 0.9103], ["Al", 0.9896, 0.8387, 0.6484], ["O", 0.7879, 0.5188, 0.6793], ["O", 0.0621, 0.272, 0.6298], ["O", 0.1617, 0.639, 0.8053], ["O", 0.6164, 0.2811, 0.7547], ["O", 0.1458, 0.8688, 0.6656], ["Al", 0.0402, 0.7324, 0.9482], ["O", 0.1005, 0.4581, 0.7565], ["N", 0.6684, 0.5208, 0.7301], ["Si", 0.3883, 0.5619, 0.9414], ["N", 0.327, 0.8384, 0.6171], ["O", 0.744, 0.8023, 0.7182], ["O", 0.8919, 0.5466, 0.8371], ["O", 0.6929, 0.8522, 0.9641]]}, "definitions": "The barrier for holes is the channel's valence edge less the insulator's, and that for electrons is the insulator's conduction edge less the channel's. By our own rule, the glass's valence edge passes over one filled level for every 20 anions, which in oxides usually puts it 0.2 to 0.7 eV under the highest, and with nitrogen can put it further. Its conduction edge passes over up to as many empty levels that are spread over fewer than ten atoms.", "run_times": ["r²SCAN and HSE06 on the channel's crystal (4 atoms): 11 s on 16 vCPUs (Intel Xeon).", "melt, quench and vibrations of the glass with PET-MAD, 6 runs (122 atoms): 3,260 to 3,949 s each on 4 vCPUs (AMD EPYC).", "r²SCAN relaxation of the glass in the DFT code, 6 runs (122 atoms): 110 to 464 s each on 16 vCPUs (AMD EPYC, Intel Xeon).", "levels of the glass in the DFT code, once with HSE06 and twice with dielectric-dependent PBE0, 6 runs (122 atoms): 209 to 330 s each on 16 vCPUs (AMD EPYC, Intel Xeon).", "melt and quench of the insulator on the channel with PET-MAD, 10 runs (304 atoms): 671 to 2,157 s each on 16 vCPUs (AMD EPYC, Intel Xeon).", "r²SCAN relaxation of the stack in the DFT code, 10 runs (394 atoms): 447 to 1,573 s each on 16 vCPUs (AMD EPYC, Intel Xeon)."]}